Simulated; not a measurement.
{"formula": "LiCu3TiS4", "space_group": "P-43m", "property": "relaxed structure and ground state", "method": {"name": "rVV10", "program": "VASP 6.6.1", "in_general": "The crystal is relaxed with density functional theory in VASP, a plane-wave PAW code, using rVV10, a nonlocal van der Waals functional, with spin. DFT starts from a learned potential's guess (PET-MAD or PET-OMat) where that lies near the starting structure, and from the starting structure too where the guess goes far. A few collinear magnetic orders are tried wherever a moment survives, and the relaxation keeps the starting symmetry unless such an order lowers it. All this is at 0 K, for perfectly ordered crystals, without zero-point energy, spin–orbit coupling or a Hubbard U. VASP gives the energies, forces and stresses, and our own optimiser moves the atoms and the cell, with the stress corrected for the finite cutoff."}, "structure": {"cell": {"a": 5.516}, "sites": [["Li", "1a", 0, 0, 0], ["Cu", "3c", 0, 0.5, 0.5], ["Ti", "1b", 0.5, 0.5, 0.5], ["S", "4e", 0.2586, 0.2586, 0.2586]], "relaxed_in": "rVV10", "starting_structure": "a calculated one, made by putting other elements into a structure from the Materials Project or the Crystallography Open Database and relaxing it with the learned potential PET-OMat", "before_relaxation": {"space_group": "P-43m", "cell": {"a": 5.496}, "sites": [["Li", "1a", 0, 0, 0], ["Cu", "3c", 0, 0.5, 0.5], ["Ti", "1b", 0.5, 0.5, 0.5], ["S", "4e", 0.2599, 0.2599, 0.2599]]}}, "values": {"volume_Å3_per_atom": 18.64, "density_g_per_cm3": 3.7, "formation_energy_eV_per_atom": -0.862, "band_gap_eV": 1.47, "least_direct_gap_eV": 1.85, "magnetic_order": "none"}, "notes_on_the_results": {"notes": ["Relaxed LiCu₃TiS₄: space group P-43m, 9 atoms in the primitive cell, 18.64 Å³ per atom, 3.70 g/cm³", "Neighbours: Li has 4 S at 2.47 Å [LiS₄ tetrahedron]. Cu has 4 S at 2.36 Å and 2 Ti at 2.76 Å [CuS₄ tetrahedron]. Ti has 4 S at 2.31 Å and 6 Cu at 2.76 Å [TiS₄ tetrahedron]. S has 1 Ti at 2.31 Å, 3 Cu at 2.36 Å and 1 Li at 2.47 Å. The shortest Li–Cu distance is 3.90 Å and Cu–Cu 3.90 Å.", "Formation energy: −0.862 eV per atom, from bcc Li (space group Im-3m), fcc Cu (space group Fm-3m), hcp Ti (space group P6_3/mmc) and orthorhombic S₈ (space group Fddd).", "Magnetism: no moments survive from a start with parallel spins.", "Band gap (rVV10): 1.47 eV, indirect, from R to X. The least direct gap is 1.85 eV, at a point near k = (0.17, 0.1, 0). Here k is in the reciprocal axes of the conventional cell."]}, "run_times": {"this_calculation": ["The learned potential PET-MAD, first guess at the structure, which DFT may not use (9 atoms): 12 s on 4 vCPUs (AMD EPYC).", "VASP, rVV10 single point, 2 runs (9 atoms): 29 s (32 k-points, spin-polarised, light settings) and 35 s (128 k-points) on 16 vCPUs (AMD EPYC).", "The learned potential PET-OMat, finite-difference Hessian to precondition DFT's relaxation (9 atoms): 13 s on 4 vCPUs (AMD EPYC).", "VASP, rVV10 relaxation (9 atoms, 32 k-points, 3 steps): 51 s on 16 vCPUs (AMD EPYC).", "VASP, rVV10 single point with band energies (9 atoms, 54 k-points, bands at 93 k-points): 60 s on 16 vCPUs (AMD EPYC).", "Together these used 48 vCPU-minutes."]}}